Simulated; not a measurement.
{"reaction": "NiCl2(NHMe2) → NiCl2 + HNMe2", "what": "Loss of NHMe2 from dichloro(dimethylamine)nickel as a neutral molecule, in the gas", "ligands": {"NHMe2": "dimethylamine"}, "about": "Each species is calculated as one uncharged molecule in vacuum, in its lowest form found, whatever its form in a real solid, liquid or vapour. Molecules are chosen to fill series, and some have never been made.", "series": ["Loss of NHMe2 from MCl2(NHMe2) as a neutral molecule, in the gas", "Loss of L from NiCl2L as a neutral molecule, in the gas"], "method": {"program": "The DFT code, in Gaussian basis sets, with all electrons and scalar relativity (X2C).", "structures": "Shapes, conformers and spins were searched with the learned potential OrbMol-v2. The lowest few of each spin were then relaxed in PBE0-D3(BJ), which also gave the harmonic vibrations. That used x2c-TZVPPall on C and H, and the energies' basis on other atoms.", "energies": "Single points on those structures, each with a search for lower electronic states, in x2c-TZVPPall (quadruple zeta from K on) with added diffuse functions, and with no counterpoise correction. Open shells are unrestricted, and so is a singlet where that lowers it. Each species has the spin that is lowest in ωB97M-V, which is the main method. ωB97M(2) is a double hybrid. Its second-order term can fail badly for a partly filled d shell, above all in the first row.", "CCSD(T)": "On restricted Hartree–Fock orbitals, in x2c-TZVPPall, plus MP2's change on going to x2c-QZVPPall with added diffuse functions. Hf to Hg instead have cc-pwCVTZ-PP and cc-pwCVQZ-PP, with core potentials. The valence is correlated, with any shells just under it, and the rest is frozen. It isn't extrapolated to a complete basis. Where CCSD(T)'s reference wasn't Hartree–Fock's lowest determinant, both runs of MP2 kept that reference, by maximum overlap. ", "thermal_terms": "An ideal gas at 1 bar, of rigid rotors with PBE0-D3(BJ)'s unscaled harmonic vibrations. The entropy of modes under about 100 cm⁻¹ is damped by Grimme's formula. Only one conformer counts, so entropies and free energies of floppy molecules are rough. All the methods share these terms, and the spin–orbit shift.", "charges_and_bond_orders": "Intrinsic charges and spin populations come from the DFT code's own form of intrinsic atomic orbitals, and bond orders are Wiberg–Mayer indices in similar orbitals.", "spin_orbit_coupling": "Only degenerate radicals' first-order lowering is counted, from their PBE0 orbitals, or for a free atom from the DFT code's built-in PBE atom."}, "check_against_measurements": "On 25 measured binding enthalpies of neutral ligands (mostly CO on transition metals, and amines and ethers on group 13), ωB97M-V is off by a mean of 13 kJ/mol (12%), and misses the marks that were set beforehand. Its changes between like molecules are 52% off, and 23 of the 27 clear ones have the right sign. The other methods' mean errors are PBE0-D3(BJ) 14% (a miss), r²SCAN-D4 17% (a miss), ωB97M(2) 27% (a miss), CCSD(T) 9.9% on 18. CCSD(T)'s leaves out 2 cases with a free Cu atom or opposed spins, withheld by a rule made after this check showed that such values can be far off.", "check_of_the_search": "Of 139 random reactions that were searched again, with 2.5 times the effort and other random starts, 0 of 263 species and 2 of 32 saddles came out over 4 kJ/mol lower. The largest fall in a barrier was 41 kJ/mol (13%). The reaction enthalpies moved by a mean of 0.1 kJ/mol (0.04%). That leaves out 1 whose repeat hadn't ended.", "doubts": ["Some of these results are doubtful; see the notes after them."], "products_less_reactants": {"enthalpy_at_298_K_kJ_per_mol": {"ωB97M-V": 137.8, "PBE0-D3(BJ)": 137.3, "r²SCAN-D4": 138.5, "ωB97M(2)": 143.6, "CCSD(T)": 149.8}, "agreement": "The 5 values agree on its sign. They span 12 kJ/mol, or 9% of ωB97M-V's.", "its_parts_kJ_per_mol": {"ωB97M-V electronic energy": 145.7, "spin–orbit shift": -0.2, "PBE0-D3(BJ) zero-point energy": -8.7, "heating to 298 K": 0.9}, "PBE0-D3(BJ)_entropy_at_298_K_J_per_mol_K": 141, "ωB97M-V_Gibbs_energy_at_1_bar_kJ_per_mol": {"298 K": 96, "500 K": 66, "700 K": 37}, "D3(BJ)_dispersion's_part_of_PBE0's_value_kJ_per_mol": 15.3}, "the_broken_bond_in_PBE0-D3(BJ)": {"ligand": "NHMe2", "distances_Å": {"Ni–N": 2.024}, "bond_order": 0.34, "relaxed_force_constant_N_per_m": 135, "ligand's_intrinsic_charge_e": 0.17, "ligand's_Bader_charge_e": 0.18, "electronic_energy_to_part_the_unrelaxed_fragments_kJ_per_mol": 162, "their_relaxation_afterwards_kJ_per_mol": {"the rest": -14, "the ligand": -3}}, "ceilings_on_the_rate": {"method": "A rough ceiling, as no path was searched: the equilibrium constant, times the rate at which the two products would rejoin if every collision of hard spheres 5 Å across did so, and at most kT/h. A barrier to rejoining, a change of spin or the need to line up makes the real rate lower, perhaps by powers of ten. It's the forward rate alone, in the high-pressure limit, so a small molecule at a reactor's pressure can be far slower, and a surface far faster. The rates aren't checked against measurements, and an error of 10 kJ/mol changes one 8-fold at 300 °C. The methods share their entropies, whose error can be tenfold too, and isn't in the spread.", "200 °C": {"log10_of_the_rate_per_s": {"ωB97M-V": 2.1, "PBE0-D3(BJ)": 2.1, "r²SCAN-D4": 2.0, "ωB97M(2)": 1.4, "CCSD(T)": 0.8}, "spread_across_methods_in_powers_of_ten": 1.4, "in_ωB97M-V": {"set_by": "the products' parting", "ΔH_kJ_per_mol": 136, "log10_of_the_prefactor_of_exp(−ΔH/RT)_per_s": 17.1}}, "300 °C": {"log10_of_the_rate_per_s": {"ωB97M-V": 4.7, "PBE0-D3(BJ)": 4.8, "r²SCAN-D4": 4.7, "ωB97M(2)": 4.2, "CCSD(T)": 3.6}, "spread_across_methods_in_powers_of_ten": 1.1, "in_ωB97M-V": {"set_by": "the products' parting", "ΔH_kJ_per_mol": 135, "log10_of_the_prefactor_of_exp(−ΔH/RT)_per_s": 17.0}}, "400 °C": {"log10_of_the_rate_per_s": {"ωB97M-V": 6.6, "PBE0-D3(BJ)": 6.6, "r²SCAN-D4": 6.5, "ωB97M(2)": 6.1, "CCSD(T)": 5.6}, "spread_across_methods_in_powers_of_ten": 1.0, "in_ωB97M-V": {"set_by": "the products' parting", "ΔH_kJ_per_mol": 134, "log10_of_the_prefactor_of_exp(−ΔH/RT)_per_s": 17.0}}}, "species": [{"species": "NiCl2(NHMe2)", "name": "dichloro(dimethylamine)nickel", "formula": "C2H7Cl2NNi", "spin": "triplet", "⟨S²⟩_in_ωB97M-V": 2.006, "spins_tried": ["singlet", "triplet"], "electronic_energies_of_other_low_spins_over_this_one_kJ_per_mol": {"broken-symmetry singlet (a mixture of spins, with ⟨S²⟩ = 0.76 in ωB97M-V)": {"ωB97M-V": 42.9, "PBE0-D3(BJ)": 38.6, "r²SCAN-D4": 38.4, "ωB97M(2)": 20.4}}, "starts_relaxed": {"by the learned potential": 82, "by DFT, until clearly higher": 2}, "in_PBE0-D3(BJ)": {"bonds_to_the_centre": [{"ligand": "Cl", "count": 2, "distances_Å": {"Ni–Cl": 2.126}, "bond_order": 0.55, "relaxed_force_constant_N_per_m": 201, "ligand's_intrinsic_charge_e": -0.65}, {"ligand": "NHMe2", "count": 1, "distances_Å": {"Ni–N": 2.024}, "bond_order": 0.34, "relaxed_force_constant_N_per_m": 135, "ligand's_intrinsic_charge_e": 0.17}], "angles_degrees": {"Cl–Ni–Cl": [158], "Cl–Ni–N": [99, 104]}, "centre's_charge_e": {"intrinsic": 1.14, "Bader": 1.08}, "centre's_intrinsic_spin_population": 1.67, "dipole_moment_D": 5.45, "highest_filled_level_eV": -7.74, "orbital_gap_eV": 4.58, "zero_point_energy_kJ_per_mol": 258.0, "entropy_at_298_K_J_per_mol_K": 415, "strongest_harmonic_infrared_bands_[cm⁻¹,km/mol]": [[442, 58], [463, 57], [1010, 65], [1505, 42], [3041, 65]], "atoms_Å": "Ni 0.000 0.000 0.000; Cl -0.101 -0.012 -2.124; Cl -0.682 -0.180 2.010; C 2.231 1.853 -0.118; N 1.922 0.510 0.379; C 2.863 -0.493 -0.124; H 1.550 2.574 0.332; H 2.094 1.868 -1.198; H 3.261 2.135 0.120; H 1.953 0.516 1.394; H 2.637 -1.461 0.322; H 2.750 -0.571 -1.204; H 3.896 -0.221 0.114"}}, {"species": "NiCl2", "name": "nickel dichloride", "formula": "Cl2Ni", "spin": "triplet", "⟨S²⟩_in_ωB97M-V": 2.007, "spins_tried": ["singlet", "triplet"], "electronic_energies_of_other_low_spins_over_this_one_kJ_per_mol": {"broken-symmetry singlet (a mixture of spins, with ⟨S²⟩ = 1.00 in ωB97M-V)": {"ωB97M-V": 66.2, "PBE0-D3(BJ)": 56.2, "r²SCAN-D4": 55.9, "ωB97M(2)": 49.9}}, "starts_relaxed": {"by the learned potential": 14, "by DFT, until clearly higher": 7}, "in_PBE0-D3(BJ)": {"bonds_to_the_centre": [{"ligand": "Cl", "count": 2, "distances_Å": {"Ni–Cl": 2.054}, "bond_order": 0.73, "relaxed_force_constant_N_per_m": 266, "ligand's_intrinsic_charge_e": -0.55}], "angles_degrees": {"Cl–Ni–Cl": [180]}, "centre's_charge_e": {"intrinsic": 1.11, "Bader": 1.05}, "centre's_intrinsic_spin_population": 1.67, "dipole_moment_D": 0.0, "highest_filled_level_eV": -9.29, "orbital_gap_eV": 4.77, "zero_point_energy_kJ_per_mol": 6.3, "entropy_at_298_K_J_per_mol_K": 284, "strongest_harmonic_infrared_bands_[cm⁻¹,km/mol]": [[526, 133]], "atoms_Å": "Ni 0.000 0.000 0.000; Cl -1.714 0.454 1.037; Cl 1.713 -0.454 -1.037"}}, {"species": "HNMe2", "name": "dimethylamine", "formula": "C2H7N", "smiles": "CNC", "spin": "singlet"}], "notes_on_the_results": {"doubts": ["The DFT code warned of NiCl2 in CCSD(T) (reference not lowest), so that method's value is less sure."]}, "run_times": ["search over shapes, conformers and spins, with the learned potential OrbMol-v2, 3 runs (3 to 13 atoms): 16 to 122 s each on 4 vCPUs (AMD EPYC).", "PBE0-D3(BJ) relaxations and vibrations, in the DFT code (13 atoms): 524 s on 8 vCPUs (AMD EPYC).", "single points in four functionals, with PBE0's charges and bond orders, in the DFT code, 2 runs (13 atoms): 403 to 607 s each on 8 vCPUs (AMD EPYC, Intel Xeon).", "PBE0-D3(BJ) relaxations and vibrations, in the DFT code, 2 runs (3 to 10 atoms): 17 to 970 s each on 4 vCPUs (AMD EPYC).", "single points in four functionals, with PBE0's charges and bond orders, in the DFT code, 3 runs (3 to 10 atoms): 28 to 148 s each on 4 vCPUs (AMD EPYC).", "CCSD(T) in a triple-zeta basis, and MP2 in a quadruple-zeta one, in the DFT code (13 atoms): 2,377 s on 16 vCPUs (AMD EPYC).", "CCSD(T) in a triple-zeta basis, and MP2 in a quadruple-zeta one, in the DFT code, 2 runs (3 atoms): 91 to 153 s each on 4 vCPUs (AMD EPYC, Intel Xeon).", "CCSD(T) in a triple-zeta basis, and MP2 in a quadruple-zeta one, in the DFT code (10 atoms): 11 s on 8 vCPUs (AMD EPYC).", "PBE0-D3(BJ) single points of the two unrelaxed fragments, in the DFT code (3 atoms): 15 s on 4 vCPUs (AMD EPYC)."]}